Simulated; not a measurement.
{"formula": "ScGaSi", "space_group": "Cmcm", "property": "orbital make-up of the electronic states", "method": {"name": "r²SCAN, with Löwdin's projections of the states", "program": "our DFT code", "known_error": "In our tests on 61 crystals, our DFT code and VASP agreed within 0.05 eV on a centre and 1 point on a share nine times in ten, but another choice of orbitals often changes a share by 10 to 60% of itself, and typically moves a centre by 0.1 eV, or by 0.3 for an early metal's d and 0.7 for a metal's p."}, "notes": ["Our DFT code projects the states on free atoms' orbitals, made orthogonal by Löwdin's method, and our own script averages over energy, so counts and shares are approximate.", "A shell's centre is the mean energy of the middle 80% of its filled states, over all its element's atoms, and its marks are the means around their 10% and 90% points. Its count includes its share of the bonds, so a formally empty shell has one too.", "Energies are from the Fermi level, and states are counted down to −17 eV. A shell may have gaps between its marks, so its centre is a mean and needn't be a level. Weight in a distant band can pull a mark far out, and the centre too.", "Densities of states are of both spins, and are converged to about 5%, except beside narrow peaks and in dips. Those at the Fermi level are averaged over about 0.1 eV, so beside a steep edge they take in its tail.", "The rest of the states lies in shells that aren't named, such as most elements' outer s, or in no orbital, as between the atoms. Most metals' empty p shells aren't projected on, so their neighbours' counts and shares take in part of that weight.", "The d shell of Sc is wide enough to take in part of the neighbours' states, so its weight in the filled states and at the Fermi level can be too high."], "values": {"filled_shells": {"Sc 3d": {"electrons_per_atom": 2.0, "centre_eV": -2.11, "lower_mark_eV": -6.4, "upper_mark_eV": -0.3}, "Ga 4s": {"electrons_per_atom": 1.2, "centre_eV": -6.01, "lower_mark_eV": -9.3, "upper_mark_eV": -2.1}, "Ga 4p": {"electrons_per_atom": 2.1, "centre_eV": -3.36, "lower_mark_eV": -8.3, "upper_mark_eV": -0.6}, "Si 3p": {"electrons_per_atom": 2.9, "centre_eV": -3.31, "lower_mark_eV": -7.6, "upper_mark_eV": -1.2}}, "states_at_the_fermi_level_per_eV_per_atom": 0.49, "mean_states_per_eV_per_atom_in_ranges_from_the_fermi_level": {"−1.5 to 0 eV": 0.47, "−0.3 to 0 eV": 0.45, "0 to 0.3 eV": 0.5, "0 to 1.5 eV": 0.44}, "shares_at_the_fermi_level_percent": {"Sc 3d": 51, "Ga 4p": 27, "Si 3p": 11, "Ga 4s": 3, "the rest": 7}, "states_at_the_fermi_level_per_eV_per_atom_of_its_element": {"Sc 3d": 0.76, "Ga 4s": 0.045, "Ga 4p": 0.4, "Si 3p": 0.17}}, "structure": {"cell": {"a": 4.002, "b": 14.325, "c": 3.658}, "sites": [["Sc", "4c", 0, 0.0915, 0.25], ["Ga", "4c", 0, 0.7401, 0.25], ["Si", "4c", 0, 0.4418, 0.25]], "relaxed_in": "r²SCAN", "starting_structure": "a calculated one from the Alexandria database"}, "ground_state": {"method": "r²SCAN", "program": "our DFT code", "energy_above_hull_meV_per_atom": 91, "magnetic_order": "none"}, "notes_on_the_results": {"notes": ["Within 1.5 eV of the Fermi level the density of states, per eV and atom and averaged over about 0.1 eV, is highest (0.56) at the lower end of that range. Within 1.5 eV of the Fermi level it is lowest (0.32) at the upper end of that range."]}, "run_times": {"this_property": ["Our DFT code, r²SCAN single point with density of states (6 atoms, 810 k-points, 5,202-point k-mesh for the density of states): 29 s on 16 vCPUs (Intel Xeon)."]}}